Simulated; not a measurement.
{"formula": "Y6SeO12", "space_group": "R-3", "property": "point defect", "of": {"defect": "F on O's site", "site": ["O", "18f", 0.0337, 0.2266, 0.4033]}, "method": {"name": "r²SCAN supercell at one k-point, searched from several starting structures in PBEsol, corrected for its size, and set against HSE06's band edges", "program": "VASP 6.6.1, with our DFT code for the band edges and the permittivity, and pydefect 0.10.1 for the correction"}, "notes": ["Charges from +1 to −1 were calculated, in a supercell of 76 atoms whose images lie 9.7 Å apart. There, at one mean-value k-point, away from Γ, VASP relaxed twelve defect structures with PBEsol, and then, with r²SCAN, the best at each charge that the defect held. A relaxation stops, often at its first step in the second functional, once it is predicted to gain under 4 meV more in the first or 8 meV in the second, and that gain is counted. One that runs out of steps may have up to 50 meV left. The size correction (after Kumagai and Oba) uses a static permittivity of 14.3 to 15.6 by axis. Of two sites it is on the one that is lowest at a charge of +1, by 0.31 eV in PBEsol. Its other charges were started only there, and on another site its levels may differ.", "The remaining notes are on the crystal's structure and ground state.", "The gap in r²SCAN is typically 20 to 30% too narrow, by our tests."], "caution": "Some of these results are doubtful; see the notes after them.", "structure": {"cell": {"a": 9.664, "c": 9.29}, "sites": [["Y", "18f", 0.045, 0.2554, 0.6456], ["Se", "3a", 0, 0, 0], ["O", "18f", 0.0337, 0.2266, 0.4033], ["O", "18f", 0.0436, 0.1772, 0.8925]], "relaxed_in": "r²SCAN", "starting_structure": "a guess, made by putting other elements into another crystal's structure, and relaxing or resizing it with learned potentials"}, "values": {"host_band_gap_eV": 3.92, "stable_charges": [1], "further_charges_may_be_stable": true, "transition_levels": [], "formation_energy_with_fermi_level_at_valence_band_top_eV": {"+1": -1.43}, "formation_energy_with_fermi_level_in_mid_gap_eV": 0.53, "growth_for_these_energies": {"chemical_potentials_from_elements_at_0_K_eV": {"F": -3.27, "O": -0.63}, "in_equilibrium_with": ["the phases into which the crystal would decompose, in its place", "solid Y₂O₃ from the Materials Project", "solid Y₂O₂(SeO₄) (structure by analogy)", "solid YOF from the Materials Project", "solid Y₂(SeO₃)₃ (structure by analogy)"]}}, "ground_state": {"method": "r²SCAN", "program": "our DFT code", "energy_above_hull_meV_per_atom": 8, "magnetic_order": "none"}, "notes_on_the_results": {"notes": ["Aligned by the mean electrostatic potential, HSE06's valence-band top lies 0.77 eV below r²SCAN's, and its conduction-band bottom 0.42 eV above r²SCAN's, whose gap is 2.72 eV with the supercell's settings. Unless it is said below, a deep level stays put while those edges move, so its depth changes by that edge's shift.", "At a charge of +1, it has 4 Y at 2.24 to 2.44 Å and 3 O at 2.62 to 2.67 Å, where O had 4 Y at 2.17 to 2.27 Å and 3 O at 2.69 to 2.72 Å. At a charge of −1, it has 4 Y at 2.27 to 2.41 Å and 4 O at 2.62 to 2.76 Å, where O had 4 Y at 2.17 to 2.27 Å and 3 O at 2.69 to 2.72 Å.", "By these energies the crystal can't form from O₂ at 1000 K and 1 bar (−1.10 eV for O), so, of the growths that its competing phases allow, the one that needs the least of that gas is taken, whether or not it is the best. These energies put the crystal 8 meV per atom above its competing phases of other formulas, which is within the functional's error, so it is taken as level with them, which narrows the chemical potentials' range or fixes them.", "The following capture's numbers are only for information, and aren't settled, since the energy of one of its two charges isn't. At a charge of −1 the defect can capture a hole from the valence-band top, which frees 2.24 eV. The atoms then move, by 2.1 amu^½ Å in mass-weighted distance, and give 0.92 eV to phonons, so the emission peaks at 1.32 eV. Of that relaxation, 0.28 eV is the correction for the cell's size, mostly for the ions' polarisation beyond it. The motion and its forces are only those within the cell. By the forces that set off that motion, the phonons' mean energy is 58 meV, and so the Huang–Rhys factor is 16. That makes the band 0.55 eV wide at half its height in the cold, and 0.61 eV at 300 K. The two states' parabolas cross 0.47 eV up, which is the classical barrier to capture without light. Any error in HSE06's gap passes into these energies. This capture is at the level (0/−1), 2.24 eV above the valence-band top and 1.68 eV below the conduction-band bottom. That isn't among the levels above, since the state at a charge of 0 misses being stable by 0.30 eV where it comes nearest. In that state, with one unpaired electron and 83% of the atoms' spin on one Se and five O, it has 4 Y at 2.25 to 2.42 Å and 3 O at 2.63 to 2.66 Å, where O had 4 Y at 2.17 to 2.27 Å and 3 O at 2.69 to 2.72 Å.", "At a charge of −1, but for the move of the conduction-band bottom to HSE06's, electrons are bound hardly more deeply than in the perfect crystal, if at all, and may lie on the host. So that charge isn't counted. Whether a charge more negative than +1 is stable isn't known, since that turns on an energy that this method can't give.", "These numbers aren't settled, and are only for information. With the Fermi level at the valence-band top, the formation energy came out at 1.41 eV at a charge of 0 and 3.65 eV at −1. Counted from the valence-band top, the runs put the level (+1/−1) at 2.54 eV.", "With the Fermi level less than 1.43 eV above the valence-band top its energy is below zero, so it would form until it had pushed the Fermi level back.", "Only the nearest neighbours are listed, so longer bonds may be left out. HSE06 often makes so wide a gap too narrow, by a few tenths of an eV or, in the widest, by over 2 eV, so levels may lie further from one edge or both than is given, and one just inside the true gap may be missed. The edges' error also passes into the formation energies of charged states, and of those with a shallow or localised carrier."], "on_the_method": {"known_error": "Twenty donors' levels were 0.15 eV from measured ones on average, but the seven deeper than 0.1 eV were 0.4 off and the worst 1.4; formation energies were 0.5 eV off for Schottky and Frenkel pairs, nearly all in halides, and a like calculation of neutral oxygen vacancies was 0.8 eV off."}}, "run_times": {"this_property": ["Our DFT code, r²SCAN single point (19 atoms, 54 k-points): 7 s on 4 vCPUs (Intel Xeon).", "Our DFT code, HSE06 single point with band energies (19 atoms, 54 k-points, bands at 1 k-point): 68 s on 16 vCPUs (Intel Xeon).", "Our DFT code, r²SCAN single point with band energies (19 atoms, 100 k-points, bands at 4 k-points): 12 s on 4 vCPUs (Intel Xeon).", "Our DFT code, r²SCAN DFPT Γ-point phonons, permittivity and Born charges with their ground state (19 atoms, 81 k-points, further k-points of its own for the field's response): 54 s on 16 vCPUs (AMD EPYC).", "pydefect, finite-size charge corrections, 12 runs: 2 to 4 s each on 4 vCPUs (AMD EPYC), summing to 36 s.", "Its runs, timed or not, include those on the perfect crystal, and any on an element, but not those behind its hull of competing phases."]}}